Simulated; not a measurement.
{"formula": "La6SiSe2S3", "space_group": "C2/m", "property": "optical response and colour of a metal", "method": {"name": "r²SCAN+rVV10", "program": "dft", "known_error": "In our tests on 21 metals, its reflectance near 633 nm missed the measured one by 4 percentage points in the median, but by 19 to 28 in copper, TiN and AuAl₂, and in an earlier test by 38 in VN."}, "notes": ["The spectrum is that of independent particles, without local fields or spin–orbit coupling. The free electrons' damping isn't calculated, but taken as 0.1 eV. The transitions between bands are smeared by 0.1 eV, and their lifetimes, which would smooth peaks and dips, are left out.", "A reflectance is a flat surface's at normal incidence, and the colour is that of its mirror reflection in daylight. They and ε are means over polarisations. The film is free-standing and has that mean ε, and the sunlight is AM1.5G. The sphere is far smaller than the wavelength, and a value for a range is a mean over photon energy.", "r²SCAN+rVV10 misplaces the f levels of La, so the transitions from or to them are unreliable.", "The lowest plasmon is taken as the first energy at which ε₁ rises through zero with an ε₂ under 2, or under 5 if that zero is sharp. The strongest peak of energy loss can lie far higher. Over 8 eV ε₁ often grazes zero, so the plasmon can be many eV wide, and another zero could have counted. Its energy hasn't been tested against measurement."], "values": {"unscreened_plasma_energy_of_free_electrons_eV": 3.16, "least_unscreened_plasma_energy_over_polarisations_eV": 2.65, "polarisation_of_plasmon_and_onset": "in the direction in which the crystal conducts best", "lowest_plasmon_eV": 11.86, "interband_onset_eV": null, "reflectance_percent": {"450 nm": 22, "550 nm": 24, "633 nm": 30, "650 nm": 31}, "permittivity_at_633_nm": {"ε1": 0.63, "ε2": 5.4}, "interband_ε2": {"0.5 eV": 49, "0.75 eV": 12, "1 eV": 5.3, "1.25 eV": 3.8, "1.5 eV": 4.3, "2 eV": 5.2, "3 eV": 4.6, "5 eV": 6.3}, "colour_CIELAB": {"L*": 57, "a*": 5, "b*": 6, "C*": 8}, "sunlight_absorbed_by_an_opaque_piece_percent": 55, "daylight_through_a_10_nm_film_percent": 62, "width_of_hyperbolic_range_eV": 0.0, "absorption_of_a_small_sphere_in_water_um2_per_um3": {"400 to 700 nm": 23, "700 to 1350 nm": 19}, "mean_interband_ε2_from_800_to_2500_nm": 10}, "structure": {"cell": {"a": 18.486, "b": 4.255, "c": 8.48, "beta": 102.97}, "sites": [["La", "4i", 0.1619, 0, 0.5907], ["La", "4i", 0.1652, 0, 0.0738], ["La", "4i", 0.4983, 0, 0.248], ["Si", "2a", 0, 0, 0], ["Se", "4i", 0.3309, 0, 0.6631], ["S", "2c", 0, 0, 0.5], ["S", "4i", 0.3324, 0, 0.1683]], "relaxed_in": "r²SCAN+rVV10", "starting_structure": "a calculated one from the Alexandria database"}, "ground_state": {"method": "r²SCAN+rVV10", "program": "dft", "energy_above_hull_meV_per_atom": 18, "magnetic_order": "none"}, "notes_on_the_results": {"notes": ["The free electrons' plasma energy is 3.16 eV (3.4 along b, 3.4 at 13° from c and 2.7 at 26° from a). The plasmon is given for light polarised in the direction in which the crystal conducts best. That polarisation's ε₁ first rises through zero at 1.97 eV, but with an ε₂ of 4.9 that is too damped to count as a plasmon. With such a loss a zero counts only if its width is under a fifth of its energy, and this one's width is more than that energy. The lowest zero that is sharp, or has little loss, is the plasmon at 11.86 eV.", "Up to 8 eV, the mean ε₂ of the transitions between bands has local peaks of 5.5 at 1.8 eV and 8.1 at 5.4 eV. For light polarised in the direction in which the crystal conducts best, the ε₂ of the transitions between bands is already over 1 at 0.3 eV, the lowest energy that is looked at, so no onset is given. A clear window, in which it stays under 1 just above the plasmon, is looked for only where the plasmon lies under 5 eV.", "At 633 nm, depending on the polarisation, the reflectance runs from 29 to 31%, a contrast of 2 points.", "Between 0.5 and 5 eV, a small sphere of it in water absorbs with its most prominent peak at 1.39 eV, where its cross-section for each volume is 36 μm² per μm³ and ε is −3.7 + 3.8i for the polarisation that absorbs most. The sphere's plasmon needs ε₁ near −3.5 and a small ε₂.", "From 1.59 eV to 1.97 eV, ε₁ is negative for one polarisation and positive for another, and that is the widest of several such stretches. But to count as hyperbolic it has to be larger in size than ε₂ in both, and no such range is 0.05 eV wide. Within that stretch it comes nearest at 1.68 eV, where ε is −0.52 + 5.5i along b and 0.53 + 5.6i nearly perpendicular to the ab plane."]}, "run_times": {"this_property": ["r²SCAN+rVV10 single point with independent-particle optics (12 atoms, 200 k-points, 100-point k-mesh for the optics, 222 bands, k·p interpolation between the k-points): 89 s on 16 vCPUs (AMD EPYC)."]}}